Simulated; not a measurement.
{"formula": "CsLiMgS2", "space_group": "I-4m2", "property": "relaxed structure and formation energy", "method": {"name": "r²SCAN+rVV10", "program": "dft"}, "notes": ["A learned potential took the relaxation's first steps, and DFT finished it. No distortion of lower symmetry was looked for, except any that an order of spins or orbitals brings, so the crystal may be unstable against one.", "The hull is built from a list of measured and predicted phases of these elements, in the same method. Most of those were relaxed by a learned potential and then loosely by DFT, which in a few left the potential's cell as it was.", "The formation energy is relative to bcc Cs, bcc Li, hcp Mg and orthorhombic S₈.", "Our list of phases has no other structure of this formula, so none was compared.", "The gap in r²SCAN+rVV10 is typically 20 to 30% too narrow, by our tests."], "structure": {"cell": {"a": 4.17, "c": 14.006}, "sites": [["Cs", "2a", 0, 0, 0], ["Li", "2c", 0, 0.5, 0.25], ["Mg", "2d", 0, 0.5, 0.75], ["S", "4e", 0, 0, 0.3425]], "relaxed_in": "r²SCAN+rVV10", "before_relaxation": {"source": "a calculated one, made by putting other elements into a structure from the Materials Project or the Crystallography Open Database and relaxing it with the learned potential PET-OMat", "space_group": "I-4m2", "cell": {"a": 4.209, "c": 14.393}, "sites": [["Cs", "2a", 0, 0, 0], ["Li", "2c", 0, 0.5, 0.25], ["Mg", "2d", 0, 0.5, 0.75], ["S", "4e", 0, 0, 0.3406]]}}, "values": {"formation_energy_eV_per_atom": -1.618, "energy_above_hull_meV_per_atom": 0, "cohesive_energy_eV_per_atom": 3.69, "band_gap_eV": 3.74, "gap_is_direct": false, "least_direct_gap_eV": 3.93, "density_g_per_cm3": 3.11, "volume_Å3_per_atom": 24.35, "magnetic_order": "none", "dimensions_of_bonding": 3, "is_polar": false, "nearest_neighbours_Å": {"Li–S": 2.45, "Mg–S": 2.45, "Cs–S": 3.68}, "neighbours": {"Cs": "8 S at 3.68 Å [CsS₈ cube]", "Li": "4 S at 2.45 Å [LiS₄ tetrahedron, angles 106 to 116°]", "Mg": "4 S at 2.45 Å [MgS₄ tetrahedron, angles 106 to 116°]", "S": "2 Li at 2.45 Å, 2 Mg at 2.45 Å and 4 Cs at 3.68 Å"}, "shortest_distances_of_other_pairs_Å": {"Li–Mg": 2.95}, "lowest_mixture_of_other_formulas": [{"formula": "Cs2Mg3S4", "space_group": "Ibam", "share_of_atoms": 0.45, "formation_energy_eV_per_atom": -1.639, "structure_is_by_analogy": true}, {"formula": "Li2S", "space_group": "Fm-3m", "share_of_atoms": 0.3, "formation_energy_eV_per_atom": -1.511, "structure_is_from": "the Materials Project"}, {"formula": "Cs2MgS2", "space_group": "Ibam", "share_of_atoms": 0.25, "formation_energy_eV_per_atom": -1.547, "structure_is_from": "OQMD"}], "energy_above_that_mixture_meV_per_atom": -41}, "notes_on_the_results": {"notes": ["Through its 4 S, Li shares edges with 4 Mg, and corners with 4 Li (Li–S–Li 116°). Through its 4 S, Mg shares edges with 4 Li, and corners with 4 Mg (Mg–S–Mg 116°). That count leaves out Cs.", "The relaxed crystal is itself among the listed phases, one from OQMD.", "No moments survive from a start with parallel spins.", "The band gap is indirect, from a point near k = (0.2, 0.2, 0) to the zone-boundary point k = (0, 0, 1). The least direct gap lies at the zone-boundary point k = (0, 0, 1). Here k is in the reciprocal axes of the conventional cell."], "on_the_method": {"known_error": "On compounds with a large volume per atom in our tests, it missed measured formation enthalpies by 0.06 eV per atom and volumes by 1.7% on average. Its competing phases and elements may have used any of our builds. Put on one zero, their energies agreed within 0.13 meV per atom in nine of ten, but about one magnetic run in fifty ended in another state."}}, "run_times": {"relaxation_and_ground_state": ["The learned potential PET-MAD, first guess at the structure, which DFT may not use (5 atoms): 10 s on 4 vCPUs (Intel Xeon).", "r²SCAN+rVV10 single point, 2 runs (5 atoms): 7 s (72 k-points, spin-polarised) and 10 s (400 k-points) on 4 vCPUs (Intel Xeon).", "r²SCAN+rVV10 relaxation (5 atoms, 72 k-points, 5 steps): 8 s on 4 vCPUs (Intel Xeon).", "r²SCAN+rVV10 single point with band energies, 2 runs (5 atoms, 72 k-points): 8 s (bands at 10 k-points) and 10 s (bands at 54 k-points) on 4 vCPUs (Intel Xeon).", "Together these used 3.5 vCPU-minutes."]}}